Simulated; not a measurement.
{"formula": "SrLaNi2P2", "space_group": "P-3m1", "property": "relaxed structure and formation energy", "method": {"name": "r²SCAN", "program": "dft", "known_error": "On compounds other than oxides and halides in our tests, it missed measured formation enthalpies by 0.06 eV per atom and volumes by 1.6% on average. Its competing phases and elements may have used any of our builds. Put on one zero, their energies agreed within 0.13 meV per atom in nine of ten, but about one magnetic run in fifty ended in another state."}, "notes": ["A learned potential took the relaxation's first steps, and DFT finished it. No distortion of lower symmetry was looked for, except any that an order of spins or orbitals brings, so the crystal may be unstable against one.", "The hull is built from a list of measured and predicted phases of these elements, in the same method. Most of those were relaxed by a learned potential and then loosely by DFT, which in a few left the potential's cell as it was.", "In our tests the cohesive energies of 22 transition metals missed by 0.4 eV per atom on average, and a compound carries its elements' errors in proportion.", "The states at the Fermi level are averaged over about 0.1 eV.", "Our list of phases has no other structure of this formula, so none was compared."], "values": {"formation_energy_eV_per_atom": -1.125, "energy_above_hull_meV_per_atom": 16, "cohesive_energy_eV_per_atom": 4.76, "band_gap_eV": 0.0, "states_at_fermi_level_per_eV_per_atom": 0.33, "unenhanced_sommerfeld_coefficient_mJ_per_K2_per_mol_of_atoms": 0.78, "density_g_per_cm3": 5.76, "volume_Å3_per_atom": 19.52, "magnetic_order": "none", "dimensions_of_bonding": 3, "is_polar": false, "nearest_neighbours_Å": {"Ni–P": 2.29, "La–Ni": 3.07, "Sr–P": 3.17}, "neighbours": {"Sr": "6 P at 3.17 Å [SrP₆ octahedron, angles 77 to 103°]", "La": "6 Ni at 3.07 Å, 6 P at 3.11 Å and 6 La at 3.97 Å [LaP₆ octahedron, angles 79 to 101°]", "Ni": "3 P at 2.29 Å and 3 La at 3.07 Å [NiP₃ trigonal plane]", "P": "3 Ni at 2.29 Å, 3 La at 3.11 Å and 3 Sr at 3.17 Å [PNi₃La₃Sr₃ tricapped trigonal prism]"}, "shortest_distances_of_other_pairs_Å": {"Sr–Ni": 3.21, "Sr–Sr": 3.97, "Ni–Ni": 3.97}, "lowest_mixture_of_other_formulas": [{"formula": "LaNiP", "space_group": "P6_3/mmc", "share_of_atoms": 0.5, "formation_energy_eV_per_atom": -1.277}, {"formula": "SrNiP", "space_group": "Cmce", "share_of_atoms": 0.5, "formation_energy_eV_per_atom": -1.005, "structure_is_by_analogy": true}], "energy_above_that_mixture_meV_per_atom": 16}, "structure": {"cell": {"a": 3.967, "c": 8.591}, "sites": [["Sr", "1a", 0, 0, 0], ["La", "1b", 0, 0, 0.5], ["Ni", "2d", "1/3", "2/3", 0.2613], ["P", "2d", "1/3", "2/3", 0.7441]], "relaxed_in": "r²SCAN", "before_relaxation": {"source": "a calculated one from the Open Quantum Materials Database", "space_group": "P-3m1", "cell": {"a": 3.984, "c": 8.534}, "sites": [["Sr", "1a", 0, 0, 0], ["La", "1b", 0, 0, 0.5], ["Ni", "2d", "1/3", "2/3", 0.2593], ["P", "2d", "1/3", "2/3", 0.7424]]}}, "notes_on_the_results": {"notes": ["Through its 6 P, Sr shares faces with 2 La, edges with 6 Sr and 6 Ni, and corners with 12 La and 6 Ni. Through its 6 P, La shares faces with 2 Sr, edges with 6 La and 6 Ni, and corners with 12 Sr and 6 Ni. Through its 3 P, Ni shares edges with 3 Sr and 3 La, and corners with 3 Sr, 3 La and 6 Ni (Ni–P–Ni 120°).", "The formation energy is relative to fcc Sr (ferromagnetic in r²SCAN, unlike the real metal; the moments lower that metal by about 8 meV per Sr atom), double hcp La, ferromagnetic fcc Ni and black P (measured enthalpies usually start from red P or else from white P, which lies higher).", "The relaxed crystal is itself among the listed phases, one from OQMD.", "No lower state came from starting with parallel or opposed spins."]}, "run_times": {"relaxation_and_ground_state": ["The learned potential PET-OMat, first guess at the structure, which DFT may not use (6 atoms): 10 s on 4 vCPUs (AMD EPYC).", "r²SCAN single point, 10 runs: from 6 s (6 atoms, 400 k-points, light settings) to 15 s (6 atoms, 882 k-points) on 4 vCPUs (AMD EPYC), summing to 1.9 min.", "r²SCAN single point, 2 runs (12 atoms, 200 k-points, spin-polarised, light settings): 13 to 14 s each on 16 vCPUs (AMD EPYC).", "r²SCAN relaxation (6 atoms, 450 k-points, 5 steps): 17 s on 4 vCPUs (AMD EPYC).", "r²SCAN single point with band energies (6 atoms, 450 k-points, bands at 202 k-points): 24 s on 4 vCPUs (AMD EPYC).", "Together these used 18 vCPU-minutes."]}}